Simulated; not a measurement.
{"formula": "TlH2I4", "space_group": "P1", "property": "Bader charges", "method": {"name": "r²SCAN+rVV10, with Bader's analysis of the density", "program": "our DFT code", "known_error": "In our tests on over 100 crystals, our DFT code's and VASP's mean charges of an element differed by 0.01 e in the median, and by about 0.3 e at most, in perchlorates, where our DFT code's match a calculation with all the electrons."}, "notes": ["Sites are numbered by element in the order of the structure's list, and are given only where an element's atoms differ by 0.05 e or more.", "A Bader charge is not an oxidation state: in a salt it's usually smaller, and in an alloy it also counts how the atoms share the space.", "Our own script averages the atoms' charges, and gives any maximum of the density on a bond between two like atoms of a non-metal or metalloid to those atoms.", "The values leave out spin–orbit coupling.", "The remaining notes are on the crystal's structure and ground state.", "The gap of a halide in r²SCAN+rVV10 is typically 25 to 35% too narrow, by our tests."], "caution": "The crystal's structure or ground state is in some doubt; see the notes after the results.", "structure": {"cell": {"a": 8.199, "b": 8.278, "c": 9.045, "alpha": 105.88, "beta": 104.17, "gamma": 111.89}, "sites": [["Tl", "1a", 0, 0, 0], ["Tl", "1a", 0.3291, 0.4556, -0.0632], ["H", "1a", -0.1274, 0.7788, 0.2723], ["H", "1a", 0.3984, 0.9813, 0.3616], ["H", "1a", 0.6776, 0.1708, 0.1371], ["H", "1a", 0.7367, 0.511, 0.5388], ["I", "1a", 0.3789, 0.1767, 0.4189], ["I", "1a", 0.4059, 0.1411, 0.8889], ["I", "1a", 0.434, 0.6451, 0.2797], ["I", "1a", 0.4813, 0.6826, 0.7759], ["I", "1a", 0.8397, 0.1805, 0.293], ["I", "1a", 0.9429, 0.7021, 0.6189], ["I", "1a", 0.9031, 0.6334, 0.1331], ["I", "1a", 0.9232, 0.2709, 0.7867]], "relaxed_in": "r²SCAN+rVV10", "starting_structure": "a calculated one from the Alexandria database"}, "values": {"mean_charges_e": {"Tl": 0.69, "H": -0.03, "I": -0.16}, "charges_of_unlike_sites_e": {"Tl1": 0.61, "Tl2": 0.77, "I1": 0.03, "I2": -0.34, "I3": -0.34, "I4": -0.33, "I5": 0.01, "I6": 0.05, "I7": 0.07, "I8": -0.37}, "mean_basin_volumes_Å3": {"Tl": 29.4, "H": 7.9, "I": 50.0}}, "ground_state": {"method": "r²SCAN+rVV10", "program": "our DFT code", "energy_above_hull_meV_per_atom": 58, "magnetic_order": "none"}, "notes_on_the_results": {"notes": ["The basins leave out 3% of the cell, where the density is under 0.001 electrons per bohr³.", "The remaining notes are on the crystal's structure and ground state.", "The crystal's relaxation moved far from the starting structure."]}, "run_times": {"this_property": ["Our DFT code, r²SCAN+rVV10 single point with Bader charges (14 atoms, 80 k-points): 16 s on 16 vCPUs (AMD EPYC)."]}}